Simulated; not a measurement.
{"formula": "ScTc2Be9", "space_group": "P6_3/mmc", "property": "plasma frequency and Fermi velocity", "method": {"name": "r²SCAN", "program": "The DFT code and BoltzTraP2 26.3.1", "known_error": "In our tests on 28 metals, its plasma frequencies missed the measured ones by 13% in the median and were mostly too high, most of all in the magnets Fe and FeSn, at 1.7 and 2.6 times the measured."}, "notes": ["BoltzTraP2 interpolated the bands from 192 irreducible k-points. The sums over the Fermi surface are at 300 K, without spin–orbit coupling. The plasma frequency is Drude's, unscreened. All electrons are taken to have one mean free path λ, which isn't calculated. Correlations that make electrons heavier are left out."], "values": {"plasma_frequency_eV": 3.17, "rms_fermi_velocity_1e5_m_per_s": 4.22, "resistivity_times_mean_free_path_1e-16_ohm_m2": 21.8, "lowest_plasma_frequency_eV": 3.13, "highest_plasma_frequency_eV": 3.25, "resistivity_times_mean_free_path_along_best_axis_1e-16_ohm_m2": 21.1, "resistivity_times_mean_free_path_along_worst_axis_1e-16_ohm_m2": 23.2}, "structure": {"cell": {"a": 4.401, "c": 14.081}, "sites": [["Sc", "2c", "1/3", "2/3", 0.25], ["Tc", "4f", "1/3", "2/3", 0.031], ["Be", "2a", 0, 0, 0], ["Be", "2b", 0, 0, 0.25], ["Be", "2d", "1/3", "2/3", 0.75], ["Be", "12k", 0.1694, 0.3388, 0.6217]], "relaxed_in": "r²SCAN", "starting_structure": "a calculated one from the Alexandria database"}, "ground_state": {"method": "r²SCAN", "program": "dft", "energy_above_hull_meV_per_atom": 0, "magnetic_order": "none"}, "notes_on_the_results": {"notes": ["The plasma frequency is 3.13 eV in the ab plane and 3.25 along c, with a root mean square of 3.17. On their own k-mesh, these sums have 0.21 states per eV and atom at the Fermi level.", "The resistivity times λ is 21.1 × 10⁻¹⁶ Ω m² in the ab plane and 23.2 along c, with a harmonic mean of 21.8."]}, "run_times": {"this_property": ["r²SCAN single point with band energies, 5 runs (24 atoms, 243 k-points): from 12 s (bands at 48 k-points) to 22 s (bands at 320 k-points) on 16 vCPUs, summing to 75 s.", "BoltzTraP2, band interpolation and Boltzmann transport, 3 runs (24 atoms, 8 bands): from 4 s (48 irreducible k-points) to 5 s (192 irreducible k-points) on 4 vCPUs (AMD EPYC), summing to 13 s.", "Together these used 21 vCPU-minutes."]}}